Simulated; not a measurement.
{"formula": "Hf2In4Ga", "space_group": "P4/mbm", "property": "plasma frequency and Fermi velocity", "method": {"name": "r²SCAN", "program": "The DFT code and BoltzTraP2 26.3.1", "known_error": "In our tests on 28 metals, its plasma frequencies missed the measured ones by 13% in the median and were mostly too high, most of all in the magnets Fe and FeSn, at 1.7 and 2.6 times the measured."}, "notes": ["BoltzTraP2 interpolated the bands from 1176 irreducible k-points. The sums over the Fermi surface are at 300 K, without spin–orbit coupling. The plasma frequency is Drude's, unscreened. All electrons are taken to have one mean free path λ, which isn't calculated. Correlations that make electrons heavier are left out."], "values": {"plasma_frequency_eV": 3.39, "rms_fermi_velocity_1e5_m_per_s": 5.08, "resistivity_times_mean_free_path_1e-16_ohm_m2": 22.9, "lowest_plasma_frequency_eV": 2.24, "highest_plasma_frequency_eV": 4.95, "resistivity_times_mean_free_path_along_best_axis_1e-16_ohm_m2": 10.9, "resistivity_times_mean_free_path_along_worst_axis_1e-16_ohm_m2": 51.0}, "structure": {"cell": {"a": 10.124, "c": 3.035}, "sites": [["Hf", "4g", 0.1694, 0.6694, 0], ["In", "8j", 0.0674, 0.2103, 0.5], ["Ga", "2c", 0, 0.5, 0.5]], "relaxed_in": "r²SCAN", "starting_structure": "a calculated one, made by putting other elements into a structure from the Materials Project or the Crystallography Open Database and relaxing it with the learned potential PET-OMat"}, "ground_state": {"method": "r²SCAN", "program": "dft", "energy_above_hull_meV_per_atom": 13, "magnetic_order": "none"}, "notes_on_the_results": {"notes": ["The plasma frequency is 2.24 eV in the ab plane and 4.95 along c, with a root mean square of 3.39. On their own k-mesh, these sums have 0.38 states per eV and atom at the Fermi level.", "The resistivity times λ is 51.0 × 10⁻¹⁶ Ω m² in the ab plane and 10.9 along c, with a harmonic mean of 22.9."]}, "run_times": {"this_property": ["r²SCAN single point with band energies, 9 runs (14 atoms, 144 k-points): from 10 s (bands at 42 k-points) to 2.4 min (bands at 1,176 k-points) on 16 vCPUs (Intel Xeon), summing to 7.7 min.", "BoltzTraP2, band interpolation and Boltzmann transport, 5 runs (14 atoms, 8 bands): from 3 s (84 irreducible k-points) to 15 s (1,176 irreducible k-points) on 4 vCPUs (AMD EPYC), summing to 33 s.", "Together these used 2.1 vCPU-hours."]}}